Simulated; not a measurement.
{"formula": "In4IBr3", "space_group": "Cmmm", "property": "band gap", "method": {"name": "HSE06, without phonons or spin–orbit coupling, but for the values that name the coupling", "program": "dft", "known_error": "In our tests on 31 oxides and halides of Zn, Cd, Ga, In, Ge, Sn or Sb, HSE06's gap was nearly always narrower than the measured one, by 0.55 eV on average."}, "notes": ["The change that spin–orbit coupling makes to the gap is from HSE06 made self-consistent with it."], "structure": {"cell": {"a": 9.317, "b": 13.277, "c": 4.724}, "sites": [["In", "4g", 0.2374, 0, 0], ["In", "4j", 0, 0.244, 0.5], ["I", "2c", 0.5, 0, 0.5], ["Br", "2d", 0, 0, 0.5], ["Br", "4e", 0.25, 0.25, 0]], "relaxed_in": "r²SCAN+rVV10", "starting_structure": "a calculated one from the Alexandria database"}, "values": {"band_gap_eV": 1.38, "gap_type": "direct", "valence_top_at": "Γ", "conduction_bottom_at": "Γ", "least_direct_gap_eV": 1.38, "band_gap_with_spin_orbit_eV": 1.33, "least_direct_gap_with_spin_orbit_eV": 1.33}, "ground_state": {"method": "r²SCAN+rVV10", "program": "dft", "energy_above_hull_meV_per_atom": 77, "band_gap_eV": 1.0, "band_gap_with_spin_orbit_eV": 0.95, "magnetic_order": "none"}, "run_times": {"this_property": ["HSE06 single point, 2 runs (8 atoms): 6 s (12 k-points) and 13 s (54 k-points) on 16 vCPUs (Intel Xeon).", "HSE06+SOC single point (8 atoms, 12 k-points): 38 s on 16 vCPUs (Intel Xeon).", "Together these used 15 vCPU-minutes."]}}